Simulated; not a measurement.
{"property": "the formation energy and dipole of a step, from a vicinal face", "crystal": "fcc Cu", "terrace": "(110)", "step": "the step along [1-10]", "vicinal_face": "(3 3 -1)", "PBEsol_sizes_ang": {"terraces' width": 5.35, "step's period": 2.52, "step's height": 1.26}, "series": ["The step along [1-10] on Cu(110), by the terraces' width", "The step along [1-10] between (110) terraces, on the (3 3 -1) faces of fcc crystals, by the crystal"], "method": "Plane-wave PAW DFT in VASP 6.6.1, in r²SCAN+rVV10, PBEsol, RPBE and LDA, with the dataset Cu (made for PBE), a cutoff of 400 eV and 0.3 eV of first-order Methfessel–Paxton smearing, from which the energies are extrapolated to none. In rVV10, b is 11.95. PBEsol relaxed the atoms, keeping their symmetry, until no force passed 0.007 eV/Å, with rough real-space projectors and 56 k-points in the whole zone. Each method's energy is a single point on that structure, stretched to the method's own bulk lattice, on 280 k-points in PBEsol and as dense a mesh in the others. Each slab's energy includes a small correction for the truncation of its Ewald sum. The runs have no spin. There is no spin–orbit, zero-point or thermal term. No reconstruction was tried, though some real faces and edges have one.", "definitions": "A vicinal face is a regular staircase of terraces and steps, each one layer high. The step's energy is the face's energy less that of its terraces, for each period or length of step, so it includes the steps' interaction at this spacing. The terraces' part is read from a straight line through the energies of relaxed flat slabs of 6 to 21 layers, whose single points have 1188 k-points, at as many Cu atoms for the area projected on the terrace. That fit, and the mean that gives the terrace's work function, weight the thicker slabs more. The dipole is the fall in the work function from the flat terrace's, times the face's area for each period of step and the vacuum's permittivity, and is positive with its positive end outward. Each slab was cut from the bulk crystal with a centre of inversion, so that its two faces are alike, and no atom is held. Lengths are in Å, and atoms are listed from the outermost in. Neighbours are those within 3.03 Å as cut. An atom's move and the mean change in its distances to them are from the slab as cut. Its d centre is the mean energy of its filled d states, relative to the Fermi level.", "known_errors": "This method missed our check against 13 measured step energies, some of which are free energies at high temperature. r²SCAN+rVV10's median error was 17% (PBEsol 11%, LDA 14%, RPBE 41%), within our mark of 20%, but only 61% of clearly different pairs came in the right order, where we asked for 80%. Its eight values on Cu, Ag, Pt and Pb were all within 20%, and two on TiN(100) within 31%. On Nb(110) it was five times the measured value, whose surface probably held oxygen. Its dipoles were 28% under the measured one on Cu(111), and 76% under on Pt(111). In PBEsol tests, steps' energies on Cu(111), Cu(100), Ru(0001), Mo(110) and Ir(111) stayed within ±1.5% in slabs 16 to 24 Å thick. Al's were up to 17% higher at 18 Å than at 24 Å with a denser k-mesh and wider smearing, and their dipoles were up to 3.5 times as large, or of the other sign. From 24 to 36 Å, four of Al's then stayed within ±3%, though their dipoles still moved by 10 to 28%. One on Ir(110) varied by ±9% from 18 to 30 Å, one on Pb(100) by ±10% from 18 to 24 Å, and one on Pb(111) by ±13% from 18 to 36 Å. On wide terraces of Cu and Ag, a k-mesh 1.7 times as dense each way moved them by 1 to 3%. Relaxing in each method moved those on Cu, Ru, Mo and TiN(100) by at most 0.5%. None of 13 steps found a lower structure when shaken in a cell twice as long.", "step_energy_meV_per_period": {"r²SCAN+rVV10": 23, "PBEsol": 13, "RPBE": 1, "LDA": 14}, "step_energy_meV_per_ang": {"r²SCAN+rVV10": 9.1, "PBEsol": 5.0, "RPBE": 0.4, "LDA": 5.8}, "changes_in_PBEsol's_energy_per_period_in_numerical_checks": {"a slab about 13 Å thick in place of 18": "+0 meV", "a k-mesh about 1.25 times as coarse each way": "+1 meV", "the two flat slabs of the nearest thicknesses in place of the line through all": "+0 meV"}, "vicinal_face's_surface_energy_J_per_m2": {"r²SCAN+rVV10": 2.06, "PBEsol": 1.853, "RPBE": 1.267, "LDA": 2.038}, "vicinal_face's_work_function_eV": {"r²SCAN+rVV10": 4.56, "PBEsol": 4.57, "RPBE": 4.26, "LDA": 4.84}, "change_in_PBEsol's_dipole_on_the_thinner_slab": "-0.004 debye (14%)", "in_PBEsol": {"missing_neighbours_per_period_beyond_the_terraces'": 0.0, "estimate_from_the_terrace's_energy_and_square_roots_of_neighbour_counts_meV_per_period": -21, "fall_in_the_step's_energy_by_relaxation_meV_per_period": -3, "slab": {"face": "(3 3 -1)", "atoms": {"Cu": 21}, "thickness_in_the_terrace's_layers": 14.0, "cell_ang": [[2.524, 0.0, 0.0], [1.262, 5.501, 0.0], [0.0, 0.0, 28.4]], "upper_face's_atoms_that_lack_neighbours": ["Cu at 2.52 1.75 22.26; 7 neighbours; moved by +0.00 +0.01 -0.13; bonds -1.8%; d centre -2.43 eV", "Cu at 1.26 3.76 21.56; 9 neighbours; moved by +0.00 +0.00 -0.01; bonds -0.6%; d centre -2.56 eV", "Cu at 1.26 0.25 20.77; 11 neighbours; moved by +0.00 -0.04 +0.02; bonds -0.3%; d centre -2.82 eV"]}}, "terrace's_surface_energy_J_per_m2": {"r²SCAN+rVV10": 2.089, "PBEsol": 1.889, "RPBE": 1.301, "LDA": 2.076}, "terrace's_work_function_eV": {"r²SCAN+rVV10": 4.46, "PBEsol": 4.49, "RPBE": 4.19, "LDA": 4.75}, "bulk_lattices_ang": {"r²SCAN+rVV10": {"a": 3.571}, "PBEsol": {"a": 3.57}, "RPBE": {"a": 3.677}, "LDA": {"a": 3.528}}, "run_times": ["r²SCAN+rVV10 fit of a bulk lattice, in VASP (1 atoms): 269 s on 16 vCPUs (AMD EPYC).", "PBEsol fit of a bulk lattice, in VASP (1 atoms): 50 s on 16 vCPUs (AMD EPYC).", "RPBE fit of a bulk lattice, in VASP (1 atoms): 55 s on 16 vCPUs (AMD EPYC).", "LDA fit of a bulk lattice, in VASP (1 atoms): 34 s on 16 vCPUs (AMD EPYC).", "PBEsol relaxation of a slab, in VASP, 18 runs (6 to 21 atoms): 163 to 4,644 s each on 16 vCPUs (AMD EPYC, Intel Xeon).", "r²SCAN+rVV10 single point of a slab, in VASP, 17 runs (6 to 21 atoms): 449 to 6,223 s each on 16 vCPUs (AMD EPYC, Intel Xeon).", "PBEsol single point of a slab, in VASP, 19 runs (6 to 21 atoms): 169 to 3,478 s each on 16 vCPUs (AMD EPYC, Intel Xeon).", "RPBE single point of a slab, in VASP, 17 runs (6 to 21 atoms): 142 to 3,280 s each on 16 vCPUs (AMD EPYC, Intel Xeon).", "LDA single point of a slab, in VASP, 17 runs (6 to 21 atoms): 107 to 4,640 s each on 16 vCPUs (AMD EPYC, Intel Xeon)."]}